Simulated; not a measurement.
{"material": "amorphous Ge₄₈Si₁₂Se₄₀", "nominal_atomic_percent": {"Ge": 48.0, "Se": 40.0, "Si": 12.0}, "how_its_cells_were_made": "A learned potential (a NEP) cooled 6 melts of about 100 atoms (starting temperature 1200 K) at 0.7 K/ps, under 0.3 GPa, and another, PET-MAD, annealed them. VASP, in r²SCAN+rVV10 without spin, then relaxed each glass's atoms and volume at 0 K. The melts were cooled under a load, which was chosen to bring six trial glasses near their measured densities. So fast a quench leaves more disorder than a real glass has, and the composition may really crystallise or unmix.", "cell": "Number 6 of 6. One cell's values scatter about the glass's.", "atoms_in_the_cell": {"Ge": 48, "Se": 40, "Si": 12}, "structure": {"method": "A learned potential's quench, last relaxed in r²SCAN+rVV10 by our DFT code.", "cubic_cell_side_angstrom": 13.658, "positions_angstrom": {"Ge": [[1.22, 2.91, 8.24], [11.91, 12.76, 6.68], [0.09, 4.73, 2.79], [9.5, 9.83, 0.71], [9.69, 4.1, 3.92], [3.53, 8.0, 12.05], [7.94, 0.19, 12.82], [3.16, 10.36, 12.7], [11.6, 5.82, 3.61], [12.41, 7.74, 1.19], [6.05, 0.88, 2.21], [1.83, 5.39, 8.05], [3.46, 10.9, 1.49], [6.08, 7.83, 11.97], [2.34, 0.74, 9.17], [3.69, 1.6, 1.93], [9.93, 7.66, 11.46], [5.57, 13.45, 11.87], [12.58, 9.94, 8.59], [2.0, 4.42, 4.28], [9.23, 11.78, 2.33], [11.43, 9.08, 13.02], [9.16, 5.31, 12.43], [4.8, 0.13, 9.48], [7.83, 8.69, 10.48], [10.76, 2.12, 2.79], [10.54, 13.51, 3.72], [0.58, 6.09, 0.8], [0.74, 1.01, 3.97], [13.16, 2.43, 2.41], [4.62, 5.35, 1.34], [6.67, 6.83, 1.74], [1.31, 11.34, 11.3], [3.31, 8.4, 4.72], [7.13, 8.82, 0.37], [1.92, 6.43, 5.67], [1.59, 2.46, 5.79], [3.65, 0.81, 13.07], [1.53, 10.51, 8.86], [7.18, 11.14, 9.96], [7.55, 8.01, 8.11], [2.91, 6.92, 0.57], [10.25, 7.65, 2.45], [2.17, 7.17, 9.99], [11.73, 7.77, 9.66], [7.17, 12.6, 1.25], [6.99, 3.76, 3.82], [4.19, 3.77, 3.23]], "Se": [[1.59, 10.12, 5.39], [2.52, 13.43, 2.98], [2.59, 8.68, 2.24], [12.55, 2.3, 8.61], [6.36, 7.54, 4.02], [6.72, 4.44, 6.34], [9.01, 11.5, 12.27], [0.03, 7.78, 11.29], [5.14, 11.12, 4.96], [10.61, 11.36, 9.1], [8.71, 10.3, 4.14], [10.39, 3.31, 6.12], [1.33, 12.74, 7.84], [9.67, 13.33, 5.89], [0.17, 2.09, 0.16], [11.65, 10.06, 6.28], [11.85, 4.35, 11.85], [12.56, 12.37, 0.63], [3.89, 1.59, 5.97], [5.41, 11.07, 12.02], [12.66, 9.68, 2.7], [12.86, 12.78, 4.24], [4.19, 4.58, 8.58], [6.48, 1.47, 8.43], [1.94, 4.81, 11.17], [7.06, 2.7, 0.74], [13.1, 6.97, 5.45], [8.93, 5.75, 1.33], [4.35, 2.75, 11.75], [9.25, 3.98, 9.44], [1.57, 0.18, 11.47], [6.6, 5.4, 11.71], [10.14, 1.77, 0.53], [11.37, 0.65, 11.19], [4.67, 11.34, 8.72], [5.19, 8.07, 7.42], [7.96, 10.29, 7.32], [12.41, 5.87, 8.37], [9.2, 6.83, 6.76], [7.17, 1.36, 4.24]], "Si": [[5.71, 10.27, 6.97], [12.02, 0.75, 13.38], [11.59, 4.14, 9.54], [5.12, 2.94, 7.33], [5.51, 3.99, 13.26], [8.94, 4.59, 7.22], [0.11, 5.58, 12.17], [13.3, 9.18, 4.84], [5.89, 10.54, 1.46], [12.74, 11.06, 12.39], [6.57, 9.84, 3.6], [11.01, 12.06, 11.22]]}}, "density": {"method": "The volume that VASP's r²SCAN+rVV10 gave after the learned potential's quench.", "known_error": "It was about 4% under the measured density in 32 chalcogenide glasses and films.", "g_per_cm3": 4.55}, "thermal_conductivity": {"method": "Calculated by the harmonic theory of Allen and Feldman, in r²SCAN+rVV10 without spin, by our plane-wave PAW DFT code. That relaxed the cell's atoms again at its volume, to 0.003 eV/Å, and found its force constants by perturbation theory, at 300 eV and Γ. They were interpolated to 4×4×4 wavevectors. The long-ranged forces of the Born charges are left out in this cell, where the filled and empty levels at that k-point, which may be a defect's, lie within 0.5 eV, and the levels there are smeared by 0.05 eV. A mode's diffusivity sums its couplings to the others by the heat flux, and we gave that sum's delta function a Gaussian's standard deviation of 0.49 meV, which is four spacings of the lower half of the modes. The modes have Bose–Einstein statistics, and the structure is frozen at every temperature. Anharmonicity, the long free paths of sound waves, any electrons' heat and a film's interfaces are left out.", "known_error": "It usually reads low, and it failed its check on changes. For about 35 chalcogenide glasses and films at room temperature, it gave a median of about 0.75 of the measured value, and 0.6 to 1.15 for eight in ten. Most bulk selenides read about 0.7, as did Ge₂Sb₂Te₅, the best-measured film, while one laboratory's films and two Te-rich glasses mostly read high. It followed the changes among bulk Ge–Ga–Se glasses, but among like tellurides it did worse than assuming none. Other temperatures are unchecked, and many such glasses soften or crystallise below 600 K.", "at_300_k_w_per_m_k": 0.242, "along_x_y_and_z_at_300_k_w_per_m_k": [0.25, 0.231, 0.245], "by_temperature_w_per_m_k": {"100 K": 0.21, "150 K": 0.228, "200 K": 0.236, "250 K": 0.24, "300 K": 0.242, "400 K": 0.245, "500 K": 0.246, "600 K": 0.246}}, "run_times": ["r²SCAN+rVV10 relaxation, perturbation theory and Allen–Feldman sums in our DFT code (100 atoms): 756 s on 16 vCPUs (AMD EPYC)."]}